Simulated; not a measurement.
{"formula": "Li4Cu3CrO8", "space_group": "R-3m", "property": "magnetic ground state among collinear orders", "method": {"name": "r²SCAN", "program": "dft", "known_error": "On insulators without a U in our tests, it told rightly whether a magnet has a net moment or is an antiferromagnet in 124 of 135, missed measured ordered moments by 0.4 μB on average, and gave an order to 9 of 22 that really have none. Its competing phases and elements may have used any of our builds. Put on one zero, their energies agreed within 0.13 meV per atom in nine of ten, but about one magnetic run in fifty ended in another state."}, "notes": ["The moments are spins alone, and a site's is that within a sphere whose radius is about 0.4 of its atom's shortest bond.", "A label such as O1 counts that element's sites, in the structure's order."], "caution": "Some of these results are doubtful; see the notes after them.", "values": {"magnetic_order": "antiferromagnetic", "kind_of_order_is_decided_in_this_method": true, "net_moment_μB_per_formula_unit": 0.0, "site_moments_μB": {"Cu": [0.97, -0.97], "Cr": [2.23, -2.23], "O1": [0.41, -0.41], "O2": [0.28, -0.28]}, "list_of_orders": [{"order": "the ground state's order (spins opposed in none of the Cu–Cu pairs at 2.89 Å, all of the Cr–Cu pairs at 2.89 Å, none of the Cu–Cu pairs at 5.00 Å and all at 5.05 Å)", "energy_meV_per_magnetic_atom": -96}, {"order": "Cr opposed to Cu (spins opposed in none of the Cu–Cu pairs at 2.89 Å, all of the Cr–Cu pairs at 2.89 Å, none of the Cu–Cu pairs at 5.00 Å and none at 5.05 Å)", "energy_meV_per_magnetic_atom": -91}, {"order": "spins opposed in 2/3 of the Cu–Cu pairs at 2.89 Å, 2/3 of the Cr–Cu pairs at 2.89 Å, 1/3 of the Cu–Cu pairs at 5.00 Å and 1/3 at 5.05 Å", "energy_meV_per_magnetic_atom": -40}, {"order": "parallel spins", "energy_meV_per_magnetic_atom": 0}]}, "structure": {"cell": {"a": 5.79, "c": 14.193}, "sites": [["Li", "3a", 0, 0, 0], ["Li", "9e", 0.5, 0, 0], ["Cu", "9d", 0.5, 0, 0.5], ["Cr", "3b", 0, 0, 0.5], ["O", "6c", 0, 0, 0.2437], ["O", "18h", 0.1639, 0.8361, 0.5755]], "relaxed_in": "r²SCAN", "starting_structure": "a calculated one from the Alexandria database"}, "ground_state": {"method": "r²SCAN", "program": "dft", "energy_above_hull_meV_per_atom": 53}, "notes_on_the_results": {"notes": ["By their coarse meshes of k-points, the list's energies can be several meV off.", "Spins are opposed in all of the Cr–Cu pairs at 2.89 Å and in none of the Cu–Cu pairs at 2.89 Å.", "This is the lowest state found from 11 collinear starts. The list's distances and energies, per Cu or Cr atom, are from rougher runs with fewer k-points, on the structure relaxed from parallel spins. With the two compared states relaxed and with the full k-points, this state lies 108 meV per Cu or Cr atom below parallel spins. The list leaves out further states, from −37 up. In the list, the state at 0 is a metal.", "Without a U, the gap in r²SCAN of a compound with moments on an open d shell can be several times too narrow."]}}